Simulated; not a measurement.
{"formula": "CsPtUO6", "space_group": "Imma", "property": "relaxed structure and formation energy", "method": {"name": "r²SCAN", "program": "dft", "known_error": "On compounds of Pa to Cm in our tests, with or without rVV10, it missed over 50 measured formation enthalpies by 0.07 to 0.08 eV per atom and 147 volumes by 2.2% on average. Its competing phases and elements may have used any of our builds. Put on one zero, their energies agreed within 0.13 meV per atom in nine of ten, but about one magnetic run in fifty ended in another state."}, "notes": ["A learned potential took the relaxation's first steps, and DFT finished it. No distortion of lower symmetry was looked for, except any that an order of spins or orbitals brings, so the crystal may be unstable against one.", "The values with spin–orbit coupling rest on a further run, with no atom moved. All the others leave it out. With Pa to Cm we haven't tested the coupling's effect on the formation energy against measurement, and it can differ much between functionals and between programs.", "The hull is built from a list of measured and predicted phases of these elements, in the same method. Most of those were relaxed by a learned potential and then loosely by DFT, which in a few left the potential's cell as it was.", "In our tests the cohesive energies of 22 transition metals missed by 0.4 eV per atom on average, and a compound carries its elements' errors in proportion.", "In our tests the cohesive energies of Th to Cm missed by up to 1 eV per atom.", "The states at the Fermi level are averaged over about 0.1 eV.", "A label such as O1 counts that element's sites, in the structure's order.", "The formation energy is relative to bcc Cs, fcc Pt, α-U and O₂ molecules.", "Our list of phases has no other structure of this formula, so none was compared.", "Uranium has no stable isotope, so this crystal is radioactive."], "values": {"formation_energy_eV_per_atom": -2.021, "energy_above_hull_meV_per_atom": 46, "cohesive_energy_eV_per_atom": 5.23, "band_gap_eV": 0.0, "states_at_fermi_level_per_eV_per_atom": 0.37, "unenhanced_sommerfeld_coefficient_mJ_per_K2_per_mol_of_atoms": 0.86, "density_g_per_cm3": 7.28, "volume_Å3_per_atom": 16.78, "magnetic_order": "none", "formation_energy_with_spin_orbit_eV_per_atom": -2.074, "band_gap_with_spin_orbit_eV": 0.0, "states_at_fermi_level_with_spin_orbit_per_eV_per_atom": 0.29, "dimensions_of_bonding": 3, "is_polar": false, "nearest_neighbours_Å": {"Pt–O": 1.93, "U–O": 2.04, "Cs–O": 3.25}, "neighbours": {"Cs": "12 O at 3.25 to 3.67 Å [6 more O at 3.98 to 4.00 Å]", "Pt": "6 O (2 at 1.93 and 4 at 1.97 Å) [PtO₆ octahedron, angles 86 to 94°]", "U": "6 O (4 at 2.04 and 2 at 2.12 Å) [UO₆ octahedron]", "O1": "2 Pt at 1.93 Å (138° apart) and 1 Cs at 3.25 Å", "O2": "2 U at 2.12 Å (136° apart) and 3 Cs (1 at 3.27 and 2 at 3.62 Å)", "O3": "1 Pt at 1.97 Å, 1 U at 2.04 Å and 2 Cs at 3.33 and 3.67 Å"}, "shortest_distances_of_other_pairs_Å": {"Pt–Pt": 3.59, "Pt–U": 3.77, "U–U": 3.94}, "lowest_mixture_of_other_formulas": [{"formula": "Cs2U2O7", "space_group": "Imma", "share_of_atoms": 0.611, "formation_energy_eV_per_atom": -3.038, "structure_is_by_analogy": true}, {"formula": "PtO2", "space_group": "Pnnm", "share_of_atoms": 0.333, "formation_energy_eV_per_atom": -0.625, "structure_is_from": "the Materials Project"}, {"formula": "O2", "space_group": "C2/m", "share_of_atoms": 0.056, "formation_energy_eV_per_atom": -0.028, "structure_is_from": "the Materials Project"}], "energy_above_that_mixture_meV_per_atom": 46}, "structure": {"cell": {"a": 7.184, "b": 7.875, "c": 10.68}, "sites": [["Cs", "4e", 0, 0.25, 0.6193], ["Pt", "4c", 0.25, 0.25, 0.25], ["U", "4a", 0, 0, 0], ["O", "4e", 0, 0.25, 0.3154], ["O", "4e", 0, 0.25, 0.9252], ["O", "16j", 0.1992, 0.071, 0.1254]], "relaxed_in": "r²SCAN", "before_relaxation": {"source": "a calculated one from the Alexandria database", "space_group": "Imma", "cell": {"a": 7.295, "b": 7.933, "c": 10.796}, "sites": [["Cs", "4e", 0, 0.25, 0.6201], ["Pt", "4c", 0.25, 0.25, 0.25], ["U", "4a", 0, 0, 0], ["O", "4e", 0, 0.25, 0.3174], ["O", "4e", 0, 0.25, 0.9266], ["O", "16j", 0.1973, 0.07, 0.1251]]}}, "notes_on_the_results": {"notes": ["Through its 6 O, Pt shares corners with 2 Pt (Pt–O–Pt 138°) and 4 U. Through its 6 O, U shares corners with 4 Pt and 2 U (U–O–U 136°). That count leaves out Cs.", "No lower state came from starting with parallel or opposed spins. The first, coarse run had moments, which died in the relaxation."]}, "run_times": {"relaxation_and_ground_state": ["The learned potential PET-OMat, first guess at the structure, which DFT may not use (18 atoms): 8 s on 4 vCPUs (AMD EPYC).", "r²SCAN single point, 6 runs (18 atoms): from 12 s (72 k-points, light settings) to 45 s (72 k-points, spin-polarised, light settings) on 4 vCPUs (Intel Xeon), summing to 3.0 min.", "r²SCAN single point, 6 runs: from 13 s (18 atoms, 72 k-points, spin-polarised, light settings) to 76 s (36 atoms, 36 k-points, spin-polarised, light settings) on 16 vCPUs (Intel Xeon), summing to 4.1 min.", "r²SCAN relaxation, 2 runs (18 atoms, 144 k-points, spin-polarised, 5 steps): 2.8 to 3.1 min each on 16 vCPUs (Intel Xeon).", "r²SCAN single point with band energies (18 atoms, 144 k-points, bands at 153 k-points): 18 s on 16 vCPUs (Intel Xeon).", "r²SCAN single point with density of states (18 atoms, 4×4×4 k-mesh, 8×8×8 k-mesh for the density of states): 12 s on 16 vCPUs (Intel Xeon).", "r²SCAN+SOC single point with density of states (18 atoms, 4×4×4 k-mesh, 8×8×8 k-mesh for the density of states): 68 s on 16 vCPUs (Intel Xeon).", "Together these used 3.3 vCPU-hours."]}}